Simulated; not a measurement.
{"formula": "La4InBiO", "space_group": "Cmcm", "property": "Bader charges", "method": {"name": "r²SCAN+rVV10, with Bader's analysis of the density", "program": "our DFT code", "known_error": "In our tests on over 100 crystals, our DFT code's and VASP's mean charges of an element differed by 0.01 e in the median, and by about 0.3 e at most, in perchlorates, where our DFT code's match a calculation with all the electrons."}, "notes": ["Sites are numbered by element in the order of the structure's list, and are given only where an element's atoms differ by 0.05 e or more.", "A Bader charge is not an oxidation state: in a salt it's usually smaller, and in an alloy it also counts how the atoms share the space.", "Our own script averages the atoms' charges, and gives any maximum of the density on a bond between two like atoms of a non-metal or metalloid to those atoms.", "Electrons between the atoms, as in an electride, count as an atom's unless the density has a maximum there.", "The values leave out spin–orbit coupling.", "The remaining notes are on the crystal's structure and ground state.", "r²SCAN+rVV10 can give a metal moments that are too large, or that the real one lacks, and can choose the wrong order."], "structure": {"cell": {"a": 6.798, "b": 18.253, "c": 6.735}, "sites": [["La", "4c", 0, 0.0631, 0.25], ["La", "4c", 0, 0.4213, 0.25], ["La", "8d", 0.25, 0.25, 0], ["In", "4c", 0, 0.8846, 0.25], ["Bi", "4c", 0, 0.6116, 0.25], ["O", "4c", 0, 0.2923, 0.25]], "relaxed_in": "r²SCAN+rVV10", "starting_structure": "a calculated one from the Alexandria database"}, "values": {"mean_charges_e": {"La": 1.26, "In": -1.85, "Bi": -1.76, "O": -1.43}, "charges_of_unlike_sites_e": {"La1": 1.17, "La2": 1.5, "La3": 1.19}, "mean_basin_volumes_Å3": {"La": 26.5, "In": 43.7, "Bi": 46.0, "O": 13.2}}, "ground_state": {"method": "r²SCAN+rVV10", "program": "our DFT code", "energy_above_hull_meV_per_atom": 81, "magnetic_order": "ferromagnetic"}, "run_times": {"this_property": ["Our DFT code, r²SCAN+rVV10 single point with Bader charges (14 atoms, 240 k-points, spin-polarised): 57 s on 16 vCPUs (AMD EPYC)."]}}